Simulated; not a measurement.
{"formula": "Li4Ca3Si2N6", "space_group": "C2/m", "property": "band gap", "method": {"name": "HSE06, without phonons or spin–orbit coupling, but for the values that name the coupling", "program": "dft", "known_error": "In our tests on 150 semiconductors to which it gave 1 to 4 eV, HSE06 missed the measured gap by 0.3 eV on average, and was up to about 1 eV too narrow in ionic ones."}, "notes": ["HSE06's band edges were sought on its k-mesh, at points where the ground state's bands lie at or near their edges, and where its own levels pointed to a narrower gap. So a place that symmetry doesn't fix is usually taken from those bands, and is only rough.", "Coordinates of k are in the reciprocal axes of the conventional cell."], "structure": {"cell": {"a": 5.775, "b": 9.679, "c": 5.958, "beta": 90.55}, "sites": [["Li", "8j", 0.1394, 0.3244, 0.8744], ["Ca", "2a", 0, 0, 0], ["Ca", "4h", 0, 0.1855, 0.5], ["Si", "4i", 0.3818, 0, 0.6693], ["N", "4i", 0.3071, 0, 0.3676], ["N", "8j", 0.2146, 0.3506, 0.2093]], "relaxed_in": "r²SCAN", "starting_structure": "a calculated one from the Materials Project"}, "values": {"band_gap_eV": 3.52, "gap_type": "indirect", "valence_top_at": "near k = (0.28, 1, 0.41)", "conduction_bottom_at": "zone-boundary point k = (0, 1, 0)", "least_direct_gap_eV": 3.6, "least_direct_gap_at": "zone-boundary point k = (0, 1, 0)", "band_gap_with_spin_orbit_eV": 3.52}, "ground_state": {"method": "r²SCAN", "program": "dft", "energy_above_hull_meV_per_atom": 0, "band_gap_eV": 2.77, "magnetic_order": "none"}, "notes_on_the_results": {"notes": ["Spin–orbit coupling doesn't change the gap in r²SCAN on this structure, and so is taken not to change HSE06's."]}, "run_times": {"this_property": ["HSE06 single point with band energies (15 atoms, 63 k-points, bands at 5 k-points): 18 s on 16 vCPUs (AMD EPYC).", "r²SCAN+SOC single point with band energies (15 atoms, 60 k-points, with a search for the band edges over many further k-points): 14 s on 16 vCPUs (AMD EPYC).", "Together these used 8.5 vCPU-minutes.", "Of these, the runs added for a study of the band edges with spin–orbit coupling (methods run: r²SCAN+SOC) used 3.7 vCPU-minutes.", "A calculation may also rest on runs that weren't added for it."]}}